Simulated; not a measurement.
{"formula": "Ca2Ag2F7", "space_group": "C2/m", "property": "magnetic moments under pressure", "method": {"name": "r²SCAN, from cells of slightly less and more volume with the shape and atoms relaxed, at 0 K", "program": "dft", "known_error": "In our tests of r²SCAN on three strongly magnetic metals, the net moment's fall with pressure was within 12% of the measured one in two of them, but three times too small in YFe₂, and in 29 crystals whose d ln m/d ln V was 1 or more, another meta-GGA found no magnetic order in half, and typically differed by a factor of two in the rest."}, "notes": ["The remaining notes are on the crystal's structure and ground state.", "Without a U, r²SCAN can turn an insulating oxide or halide with moments into a metal.", "r²SCAN can give a metal moments that are too large, or that the real one lacks, and can choose the wrong order."], "caution": "Some of these results are doubtful; see the notes after them.", "values": {"log_moment_slope_with_log_volume": -0.28, "hydrostatic_bulk_modulus_GPa": 40.9}, "structure": {"cell": {"a": 8.106, "b": 7.384, "c": 5.498, "beta": 96.14}, "sites": [["Ag", "4g", 0, 0.2412, 0], ["Ca", "4i", 0.274, 0, 0.5033], ["F", "2c", 0, 0, 0.5], ["F", "4i", 0.4788, 0, 0.254], ["F", "8j", 0.2221, 0.2449, 0.2431]], "relaxed_in": "r²SCAN", "starting_structure": "a calculated one from the Alexandria database"}, "ground_state": {"method": "r²SCAN", "program": "dft", "energy_above_hull_meV_per_atom": 107, "magnetic_order": "ferromagnetic", "kind_of_order_is_decided_in_this_method": false}, "notes_on_the_results": {"notes": ["With 2% less and more volume (steps of 0.02 in ln V), and the shape and atoms relaxed, in the same magnetic order, the pressure changes by +0.84 and −0.80 GPa, which is a bulk modulus of 40.9 GPa. Each 1% of volume changes a by 0.09%, b by 0.57% and c by 0.36%, and the angles too.", "The integral of the spin density's size, which is 0.10 μB per atom, changes by +0.62% when squeezed and by −0.49% when stretched, so d ln m/d ln V is −0.28. The net moment doesn't change.", "Its elastic constants didn't settle whether the structure is mechanically stable, and these results are for it with its symmetry kept.", "The remaining notes are on the crystal's structure and ground state.", "The magnetic order is undecided, since the lowest states are too close to rank with confidence."]}, "run_times": {"this_property": ["r²SCAN relaxation in a fixed cell, 7 runs (11 atoms, 540 k-points, spin-polarised): from 24 s (1 step) to 42 s (4 steps) on 16 vCPUs (AMD EPYC), summing to 4.1 min."]}}